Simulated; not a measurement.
{"formula": "V5Ge3", "space_group": "I4/mcm", "property": "surface energy and work function", "of": {"face": "(1 1 0)", "termination": "half a plane of Ge, with 2 V at 1.03 Å beneath it as cut"}, "method": {"name": "r²SCAN on a slab", "program": "dft", "known_error": "In our r²SCAN tests on four faces of Fe and Ni, work functions were 0.25 to 1.0 eV too low, and Fe's mean surface energy matched measurement; other magnets' are untested."}, "notes": ["Those differ slightly, which adds to the error of any difference between the runs, and can by itself fail a check.", "The slab was started in the crystal's magnetic order, and no other was tried at the face.", "The surface stress is rough: in our test on one face of a metal, it went from 0.8 to 1.9 N/m with the mesh and the thickness.", "The moments are sizes, for each element's outermost atoms, however deep those lie. Each is within a sphere whose radius is about 0.4 of its atom's shortest bond, so a change in that bond at the face changes the value by that alone.", "The cut leaves half of one plane on each side, and a face that ends in a whole plane can have very different values.", "The cut breaks 36.7 V–Ge (2.55 to 2.60 Å), 24.5 V–V (3.17 to 3.26 Å) and 3.1 Ge–Ge (2.41 Å) bonds per nm², for the two new faces together.", "The slab is bare and stoichiometric. A learned potential (PET-OMat) chose its cut and starting positions, from which r²SCAN relaxed it. A reconstruction may have been missed, and no other thickness was tried.", "The remaining notes are on the crystal's structure and ground state.", "r²SCAN can give a metal moments that are too large, or that the real one lacks, and can choose the wrong order."], "caution": "The crystal's structure or ground state is in some doubt; see the notes after the results.", "values": {"surface_energy_J_per_m2": 2.0, "work_function_eV": 4.75, "tensile_surface_stress_averaged_over_directions_N_per_m": 2.1, "outer_atoms_move_out_from_slab_middle_A": {"Ge": -0.04}, "moment_within_spheres_of_topmost_atoms_μB": {"V": {"least": 1.36, "greatest": 1.69}}, "their_moment_within_spheres_in_the_crystal_μB": {"V": 1.05}}, "structure": {"cell": {"a": 9.584, "c": 4.824}, "sites": [["V", "4b", 0, 0.5, 0.25], ["V", "16k", 0.0763, 0.228, 0], ["Ge", "4a", 0, 0, 0.25], ["Ge", "8h", 0.165, 0.665, 0]], "relaxed_in": "r²SCAN", "starting_structure": "a calculated one from the Materials Project", "slab": {"atoms": 64, "thickness_A": 13.6, "surface_cell": {"a": 7.19, "b": 9.65, "gamma": 109.6}}}, "ground_state": {"method": "r²SCAN", "program": "dft", "energy_above_hull_meV_per_atom": 0, "magnetic_order": "antiferromagnetic"}, "notes_on_the_results": {"notes": ["Another cut of this face gives 2.1 J/m², as the mean of its two sides.", "The remaining notes are on the crystal's structure and ground state.", "Learned potentials relaxed some other structures of this formula and put them higher, and DFT didn't calculate them, so one may still be lower."]}, "run_times": {"this_property": ["The learned potential PET-OMat, first guess at the structure, which DFT may not use (16 atoms): 11 s on 4 vCPUs (AMD EPYC).", "The learned potential PET-OMat, screening and relaxations of candidate slabs, 4 runs (at most 96 atoms): from 68 s (1 face) to 3.4 min (12 faces) on 16 vCPUs (AMD EPYC), summing to 7.6 min.", "r²SCAN relaxation in a fixed cell, 2 runs (48 atoms, spin-polarised, cell with vacuum): 2.5 min (32 k-points, 5 steps) and 3.2 min (36 k-points, 6 steps) on 16 vCPUs (AMD EPYC).", "r²SCAN single point, 7 runs (spin-polarised): from 1.7 min (16 atoms, 1,024 k-points) to 5.2 min (64 atoms, 48 k-points, cell with vacuum) on 16 vCPUs (AMD EPYC), summing to 22 min.", "r²SCAN relaxation in a fixed cell, 2 runs (spin-polarised, cell with vacuum): 18 min (32 atoms, 64 k-points, 7 steps) and 73 min (64 atoms, 24 k-points, 6 steps) on 16 vCPUs (AMD EPYC).", "r²SCAN single point (32 atoms, 144 k-points, spin-polarised, cell with vacuum): 16 min on 16 vCPUs (AMD EPYC).", "Together these used 38 vCPU-hours.", "These runs were for 4 cuts of its faces together."]}}